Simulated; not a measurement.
{"formula": "K4Al2Nb11O20F", "space_group": "I4/mmm", "property": "band gap under pressure", "method": {"name": "r²SCAN, from cells of slightly less and more volume with the shape and atoms relaxed, at 0 K", "program": "dft", "known_error": "In our tests of r²SCAN on nine mostly stiff crystals without moments, the gap's dE/d ln V was on average 1.0 eV from the measured one and its dE/dP 7 meV per GPa, though a soft crystal's error per GPa can be many times that."}, "caution": "Some of these results are doubtful; see the notes after them.", "values": {"gap_slope_with_pressure_meV_per_GPa": -11.5, "gap_slope_with_log_volume_eV": 1.78, "least_direct_gap_slope_with_log_volume_eV": null, "hydrostatic_bulk_modulus_GPa": 154}, "structure": {"cell": {"a": 8.799, "c": 12.672}, "sites": [["K", "8i", 0.3082, 0, 0], ["Al", "4d", 0, 0.5, 0.25], ["Nb", "2b", 0, 0, 0.5], ["Nb", "4e", 0, 0, 0.1844], ["Nb", "16m", 0.1616, 0.1616, 0.3377], ["O", "8h", 0.3299, 0.3299, 0], ["O", "16m", 0.1655, 0.1655, 0.1748], ["O", "16n", 0, 0.339, 0.3342], ["F", "2a", 0, 0, 0]], "relaxed_in": "r²SCAN", "starting_structure": "a calculated one from the Materials Project"}, "ground_state": {"method": "r²SCAN", "program": "dft", "energy_above_hull_meV_per_atom": 0, "band_gap_eV": 0.74, "magnetic_order": "none"}, "notes_on_the_results": {"notes": ["With 2% less and more volume (steps of 0.02 in ln V), and the shape and atoms relaxed, the pressure changes by +3.23 and −2.94 GPa, which is a bulk modulus of 154 GPa. Each 1% of volume changes a by 0.29% and c by 0.42%.", "The r²SCAN gap changes by −37 meV when squeezed and by +34 meV when stretched, so dE/d ln V is 1.78 eV and dE/dP is −11.5 meV per GPa.", "The least direct gap changes by −31 meV when squeezed and by +22 meV when stretched. Those make no single slope. The squeezed side alone gives a dE/d ln V of 1.56 eV and the stretched side 1.11, and neither counts as a result.", "The remaining notes are on the crystal's structure and ground state.", "At its size, the gap in r²SCAN is typically 20 to 40% too narrow, by our tests, and can be under half the real one."]}, "run_times": {"this_property": ["r²SCAN relaxation in a fixed cell, 5 runs (38 atoms, 75 k-points): from 12 s (2 steps) to 34 s (6 steps) on 16 vCPUs (AMD EPYC), summing to 1.8 min.", "r²SCAN single point with band energies, 3 runs (38 atoms, 75 k-points, bands at 34 k-points): 12 to 21 s each on 16 vCPUs (AMD EPYC), summing to 51 s.", "Together these used 43 vCPU-minutes."]}}